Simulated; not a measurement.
{"title": "Selective deposition: the packing of a layer of HCOOH [formic acid] on bare TiN(100)", "series": [{"series": "Selective deposition: a layer of HCOOH [formic acid] on each surface", "what_changes": "the surface"}, {"series": "Selective deposition: a layer of each inhibitor on bare TiN(100)", "what_changes": "the inhibitor"}], "layer": "a layer of CHO₂ from HCOOH, held by O–Ti bonds", "equation": "HCOOH → CHO₂* + ½ H₂", "notation": "A star marks what is bound to the surface.", "method": {"slab": "The slab was cut from the bulk crystal, with 4 atomic layers. The lowest 2 are held at the bulk's places. Its pattern was then repeated in a wider cell. For this record DFT relaxed all but the 80 held atoms of the slab's 160 (Ti₈₀N₈₀), in a periodic cell of 13.36 by 13.36 Å at 90° (1.78 nm²) that is 22.5 Å high.", "dft": "Plane-wave PAW DFT, with a cutoff of 540 eV (around which the plane waves fade out), a 2×2 mesh of k-points shifted from Γ by 0.5 and 0.5 of a step, Gaussian smearing of 0.2 eV and a dipole correction. Each gas is one molecule in a box, at the same cutoff. Structures were converged on r²SCAN+rVV10's own forces, nearly always to 0.04 eV/Å, and to 0.1 unless a doubt says otherwise, by our optimiser, in which a learned potential only chooses the next point. Each energy is then a single point with a search for lower electronic states, magnetic ones included. The values in optB88-vdW, rev-vdW-DF2 and RPBE are such single points on r²SCAN+rVV10's structures, and not those methods' own minima or saddles. RPBE has no dispersion term, so can put a state that dispersion binds, as it does a large adsorbed molecule, far too high.", "form": "Its form is the product of a first reaction on the clean face: scission of its O–H bond at the face's N. Our rule on r²SCAN+rVV10's rates picked it as the likeliest to last, of the forms that were calculated. The hydrogen that it leaves on the face is taken to go as H₂, with no barrier calculated. The fragment may well go on to lose more, which this layer leaves out.", "search": "Molecules were added one at a time, from 1047 starts in all, which the potential PET-MAD (PET-MAD-S 1.6, learned from r²SCAN without spin), with D3(BJ) added, relaxed and ranked. The molecules could change their sites, and evenly spaced starts were tried too. The best were also annealed from 450 K with a second learned potential. At each listed coverage DFT took a few steps from the best few of each search, and relaxed the lowest. A lower packing may exist."}, "known_errors": ["This method's transition states missed our check against measurements: r²SCAN+rVV10 put 18 of 19, mostly of small molecules on silicon and metals, lower against the gas than experiments do, and was off by 0.38 eV on average (76% of their mean size, or 3.7 decades in a rate at 250 °C), and rev-vdW-DF2 by 0.30 eV (59%). A second check judged r²SCAN+rVV10's mean errors by pass marks that we fixed beforehand. Its measurements are mostly of small molecules, and its desorptions mostly of weakly bound ones, near 200 K. The 55 free-energy barriers to desorption from metals were 22% off, mostly too high, which passes, but is no better than guessing one value for all (rev-vdW-DF2 was 30% off, mostly too low, and misses). Without Au and Ag r²SCAN+rVV10's error is 32%, which would miss. The 31 on bare oxides and graphite were 18% off, which passes (rev-vdW-DF2 was 29% off, and misses). The 20 prefactors of desorption were 1.5 decades off, mostly too high, which only just passes, but is no better than guessing one value for all. The 16 free-energy barriers to a first reaction on metals were 26% off, mostly too low, which misses (rev-vdW-DF2 was 26% off, mostly too low, and misses). The 14 free-energy barriers to a layer's decomposition on metals were 51% off, mostly too high, which misses, and is no better than guessing one value for all (rev-vdW-DF2 was 50% off, and misses). The worst was four times too high, in a perfect layer that left its fragments no free site, and 3 more layers gave no value. The 10 chances that a precursor reacts at a collision were 4.2 decades off, too high in 8, which misses, and is no better than guessing one value for all (rev-vdW-DF2 was 4.0 decades off, too high in 8, and misses). About half of those references are our estimates from the dose that saturates a face, whereas the calculation is for its best site. The 12 chances that H₂ or CH₄ reacts at a collision with a metal were 1.6 decades off, too high in 12, which passes (rev-vdW-DF2 was 1.0 decades off, too high in 10, and passes). The 43 full layers' densities were 27% off, which misses. On metals the outcome was right for 42 of 43 molecules that react on heating, and 18 of 27 that leave whole, which misses. Another 5 of its slowest cases hadn't ended. No rate was checked for a precursor of Mo, Ru or Hf, on a native oxide, or for any precursor on a layer.", "Of 30 random early layers that were searched again, twice as hard and from another seed, 28 (nine on conductors) were compared in r²SCAN+rVV10, as the other two had since been given another form. The full layer's count changed in 10 (36%), by one molecule in seven and by two in three, so its density is rough. At the same coverage the mean energy of adding moved by 0.05 eV on average (4% of its mean size), either way. The first molecule's moved by over 0.1 eV in five, and by 0.69 eV (32%) at most.", "Every molecule takes one form, that of the first on the clean face, and counts only if it lies about as close to the face as that. Later reactions, such as further bonds to the face or cross-links, are left out, as are the barriers to adding each molecule. The cell holds a whole number of molecules, so the density comes in steps of 0.56 per nm². A real layer has disorder and gaps that so small a cell can't show.", "Energies are electronic ones, extrapolated to no smearing, with no zero-point, thermal or entropy terms and no spin–orbit coupling. They hold for this slab and coverage, and the slab's size wasn't varied for this case.", "These are calculated steps on ideal slabs, and no forecast of whether or where a film grows, even where the methods agree. A rule that we built on such steps called 22 of 50 published cases of selective deposition rightly (44%), where always saying “no selectivity” gets 25."], "doubts": ["Some of these results are doubtful; see the notes after them."], "coverages": {"about": "An energy of adding is the equation's, for each molecule that was added since the row before, and is negative where that is favourable. Heights are those of each molecule's top atom above the clean face's four highest heavy atoms. The hidden share and the widest opening (a circle's diameter) are of the molecules' van der Waals spheres, seen from straight above. The spacing is the mean distance to the nearest molecule's foot. Charges are Bader's, for each molecule's largest fragment. All but the energies are r²SCAN+rVV10's.", "in_order": [{"molecules": 0, "per_nm2": 0.0, "dipole_e_Å": -0.25, "work_function_eV": 2.81}, {"molecules": 1, "per_nm2": 0.6, "energy_of_adding_eV": {"r²SCAN+rVV10": -2.55, "rev-vdW-DF2": -2.24, "optB88-vdW": -2.39, "RPBE": -1.57}, "bonds_to_the_face": {"O–Ti": {"for_each_molecule": 2.0, "mean_Å": 2.1}}, "heights_Å": [3.7], "spacing_Å": 13.4, "hidden_share": 0.08, "widest_opening_Å": 13.8, "charge_e": -0.77, "dipole_e_Å": -0.43, "work_function_eV": 2.98}, {"molecules": 2, "per_nm2": 1.1, "bonds_to_the_face": {"O–Ti": {"for_each_molecule": 2.0, "mean_Å": 2.1}}, "heights_Å": [3.7, 3.7], "spacing_Å": 9.4, "hidden_share": 0.16, "widest_opening_Å": 8.4, "charge_e": -0.76, "dipole_e_Å": -0.59, "work_function_eV": 3.13}, {"molecules": 3, "per_nm2": 1.7, "bonds_to_the_face": {"O–Ti": {"for_each_molecule": 2.0, "mean_Å": 2.09}}, "heights_Å": [3.7, 3.7, 3.7], "spacing_Å": 4.8, "hidden_share": 0.24, "widest_opening_Å": 8.4, "charge_e": -0.75, "dipole_e_Å": -0.7, "work_function_eV": 3.24}, {"molecules": 4, "per_nm2": 2.2, "bonds_to_the_face": {"O–Ti": {"for_each_molecule": 2.0, "mean_Å": 2.08}}, "heights_Å": [3.7, 3.7, 3.7, 3.7], "spacing_Å": 4.8, "hidden_share": 0.33, "widest_opening_Å": 8.4, "charge_e": -0.74, "dipole_e_Å": -0.79, "work_function_eV": 3.32}, {"molecules": 6, "per_nm2": 3.4, "bonds_to_the_face": {"O–Ti": {"for_each_molecule": 2.0, "mean_Å": 2.07}}, "heights_Å": [3.7, 3.7, 3.7, 3.7, 3.7, 3.7], "spacing_Å": 4.2, "hidden_share": 0.49, "widest_opening_Å": 4.6, "charge_e": -0.72, "dipole_e_Å": -0.89, "work_function_eV": 3.41}, {"molecules": 7, "per_nm2": 3.9, "bonds_to_the_face": {"O–Ti": {"for_each_molecule": 2.0, "mean_Å": 2.07}}, "heights_Å": [3.7, 3.7, 3.7, 3.7, 3.7, 3.7, 3.7], "spacing_Å": 4.2, "hidden_share": 0.57, "widest_opening_Å": 4.6, "charge_e": -0.71, "dipole_e_Å": -0.93, "work_function_eV": 3.44}, {"molecules": 8, "per_nm2": 4.5, "bonds_to_the_face": {"O–Ti": {"for_each_molecule": 2.0, "mean_Å": 2.06}}, "heights_Å": [3.7, 3.7, 3.7, 3.7, 3.7, 3.7, 3.7, 3.7], "spacing_Å": 4.2, "hidden_share": 0.65, "widest_opening_Å": 4.0, "charge_e": -0.7, "dipole_e_Å": -0.97, "work_function_eV": 3.47}, {"molecules": 9, "per_nm2": 5.0, "bonds_to_the_face": {"O–Ti": {"for_each_molecule": 2.0, "mean_Å": 2.06}}, "heights_Å": [3.7, 3.7, 3.7, 3.7, 3.7, 3.7, 3.7, 3.7, 3.7], "spacing_Å": 4.2, "hidden_share": 0.73, "widest_opening_Å": 2.9, "charge_e": -0.7, "dipole_e_Å": -0.97, "work_function_eV": 3.46}, {"molecules": 10, "per_nm2": 5.6, "is": "the full layer", "bonds_to_the_face": {"O–Ti": {"for_each_molecule": 2.0, "mean_Å": 2.06}}, "heights_Å": [3.6, 3.6, 3.6, 3.7, 3.7, 3.7, 3.7, 3.7, 3.7, 3.7], "spacing_Å": 3.9, "hidden_share": 0.81, "widest_opening_Å": 1.7, "charge_e": -0.69, "dipole_e_Å": -1.0, "work_function_eV": 3.49}, {"molecules": 11, "per_nm2": 6.2, "is": "one more than the full layer", "bonds_to_the_face": {"O–Ti": {"for_each_molecule": 1.8, "mean_Å": 2.02}}, "heights_Å": [3.6, 3.6, 3.6, 3.6, 3.6, 3.6, 3.6, 3.7, 3.7, 4.1, 4.1], "spacing_Å": 3.4, "hidden_share": 0.85, "widest_opening_Å": 1.6, "charge_e": -0.66, "dipole_e_Å": -1.87, "work_function_eV": 4.36}]}, "full_layer": {"criterion": "By our own criterion the layer is full once further molecules would each gain over 1.5 eV less than the first, on average. That is, roughly and within bounds of our own, how much more weakly a molecule could bind and still be taken up and stay at 200 °C.", "molecules": 10, "per_nm2": 5.6, "count_by_each_method_among_the_listed_coverages": {"r²SCAN+rVV10": 10, "rev-vdW-DF2": 10, "optB88-vdW": 10, "RPBE": 10}}, "values": [{"quantity": "the energy of adding the first molecule", "eV": {"r²SCAN+rVV10": -2.55, "rev-vdW-DF2": -2.24, "optB88-vdW": -2.39, "RPBE": -1.57}, "agreement": "The slab's 3 methods with dispersion agree on the sign, and span 0.31 eV, or 12% of r²SCAN+rVV10's value. RPBE, without dispersion, has the same sign as r²SCAN+rVV10."}, {"quantity": "the mean energy of adding a molecule, up to the full layer", "eV": {"r²SCAN+rVV10": -2.49, "rev-vdW-DF2": -2.19, "optB88-vdW": -2.37, "RPBE": -1.39}, "agreement": "The slab's 3 methods with dispersion agree on the sign, and span 0.30 eV, or 12% of r²SCAN+rVV10's value. RPBE, without dispersion, has the same sign as r²SCAN+rVV10."}], "notes": ["On a 3×3 mesh of k-points, r²SCAN+rVV10 moves the first molecule's energy by -0.05 eV (2%).", "On a 3×3 mesh of k-points, r²SCAN+rVV10 moves the full layer's mean energy by -0.02 eV (1%).", "optB88-vdW's values are less sure, since the program warned of the cell with 1 molecule, the cell with 2 molecules, the cell with 3 molecules, the cell with 4 molecules, the cell with 6 molecules, the cell with 7 molecules, the cell with 8 molecules, the cell with 9 molecules, the cell with 10 molecules, the cell with 11 molecules and the layer with a hole (density in vacuum).", "rev-vdW-DF2's values are less sure, since the program warned of the cell with 1 molecule, the cell with 2 molecules, the cell with 3 molecules, the cell with 4 molecules, the cell with 6 molecules, the cell with 7 molecules, the cell with 8 molecules, the cell with 9 molecules, the cell with 10 molecules, the cell with 11 molecules and the layer with a hole (density in vacuum).", "RPBE's values are less sure, since the program warned of the cell with 1 molecule, the cell with 2 molecules, the cell with 3 molecules, the cell with 4 molecules, the cell with 6 molecules, the cell with 7 molecules, the cell with 8 molecules, the cell with 9 molecules, the cell with 10 molecules, the cell with 11 molecules and the layer with a hole (density in vacuum)."], "structure": {"about": "The full layer as r²SCAN+rVV10 relaxed it, in Å, without the hydrogens on carbon. The vacuum lies along +z.", "cell_in_the_plane": [[13.36, 0.0], [0.0, 13.36]], "molecules": ["O 10.36 5.16 14.40; C 9.36 4.65 14.95; O 8.35 4.14 14.39", "O 1.59 3.72 14.39; C 2.15 2.73 14.94; O 2.57 1.69 14.38", "O 0.34 6.84 14.40; C 1.35 7.34 14.95; O 2.36 7.85 14.39", "O 5.53 2.36 14.38; C 6.01 1.34 14.94; O 6.49 0.32 14.39", "O 4.36 5.47 14.39; C 5.36 5.98 14.95; O 6.36 6.51 14.39", "O 3.67 11.89 14.39; C 2.66 11.38 14.95; O 1.66 10.87 14.40", "O 7.67 10.56 14.39; C 6.66 10.05 14.95; O 5.66 9.52 14.39", "O -0.16 0.33 14.38; C -0.67 1.34 14.94; O -1.18 2.34 14.38", "O 10.43 -1.05 14.39; C 9.87 -0.06 14.94; O 9.45 0.99 14.38", "O 9.66 8.18 14.39; C 10.67 8.69 14.95; O 11.68 9.19 14.40"], "atoms_of_the_face_that_they_are_bonded_to": "Ti -0.01 0.00 12.36; Ti 2.67 1.35 12.35; Ti 12.01 9.36 12.38; Ti 1.32 10.70 12.38; Ti 3.99 12.03 12.36; Ti 6.66 0.00 12.36; Ti 9.35 1.32 12.35; Ti 0.01 6.67 12.38; Ti 2.67 8.02 12.37; Ti 5.34 9.35 12.37; Ti 7.99 10.69 12.36; Ti 10.67 12.02 12.36; Ti 12.03 2.67 12.36; Ti 1.35 4.01 12.36; Ti 4.03 5.34 12.36; Ti 6.68 6.68 12.37; Ti 9.35 8.01 12.37; Ti 5.36 2.67 12.36; Ti 8.04 4.00 12.36; Ti 10.70 5.33 12.38"}, "notes_on_the_results": {"doubts": ["The program warned of the cell with 1 molecule (density in vacuum).", "The program warned of the cell with 2 molecules (density in vacuum).", "The program warned of the cell with 3 molecules (density in vacuum).", "The program warned of the cell with 4 molecules (density in vacuum).", "The program warned of the cell with 6 molecules (density in vacuum).", "The program warned of the cell with 7 molecules (density in vacuum).", "The program warned of the cell with 8 molecules (density in vacuum).", "The program warned of the cell with 9 molecules (density in vacuum).", "The program warned of the cell with 10 molecules (density in vacuum).", "The program warned of the cell with 11 molecules (density in vacuum).", "The program warned of the layer with a hole (density in vacuum)."]}, "run_times": ["search for a layer's packing with the learned potential PET-MAD and D3(BJ), 12 runs (164 to 208 atoms): 301 to 1,199 s each on 32 vCPUs (AMD EPYC).", "r²SCAN+rVV10 relaxation, with the learned potential PET-MAD choosing the steps, 3 runs (160 to 196 atoms): 91 to 481 s each on 16 vCPUs (AMD EPYC, Intel Xeon).", "r²SCAN+rVV10 single point, with a search for lower electronic states, 13 runs (160 to 204 atoms): 640 to 2,375 s each on 16 vCPUs (AMD EPYC, Intel Xeon).", "anneals by molecular dynamics, and relaxations with a learned potential, and not DFT, 10 runs (164 to 204 atoms): 104 to 187 s each on one shared H100.", "r²SCAN+rVV10 start of a relaxation, with the learned potential PET-MAD choosing the steps, 47 runs (164 to 204 atoms): 114 to 1,407 s each on 16 vCPUs (AMD EPYC, Intel Xeon).", "r²SCAN+rVV10 relaxation of a molecule in the DFT code, with the learned potential PET-MAD choosing the steps, 2 runs (2 to 5 atoms): 11 to 34 s each on 8 vCPUs (AMD EPYC).", "r²SCAN+rVV10 single point of a molecule in the DFT code, with a search for lower electronic states, 2 runs (2 to 5 atoms): 18 to 20 s each on 8 vCPUs (AMD EPYC).", "search for a layer's weakest molecule with the learned potential PET-MAD and D3(BJ) (200 atoms): 123 s on 16 vCPUs (AMD EPYC).", "rev-vdW-DF2 single point, with a search for lower electronic states, 12 runs (160 to 204 atoms): 320 to 1,063 s each on 16 vCPUs (AMD EPYC, Intel Xeon).", "optB88-vdW single point, with a search for lower electronic states, 12 runs (160 to 204 atoms): 355 to 1,495 s each on 16 vCPUs (AMD EPYC, Intel Xeon).", "RPBE single point, with a search for lower electronic states, 12 runs (160 to 204 atoms): 335 to 1,044 s each on 16 vCPUs (AMD EPYC, Intel Xeon).", "rev-vdW-DF2 single point of a molecule in the DFT code, with a search for lower electronic states, 2 runs (2 to 5 atoms): 16 to 18 s each on 8 vCPUs (AMD EPYC).", "optB88-vdW single point of a molecule in the DFT code, with a search for lower electronic states, 2 runs (2 to 5 atoms): 16 to 17 s each on 8 vCPUs (AMD EPYC).", "RPBE single point of a molecule in the DFT code, with a search for lower electronic states, 2 runs (2 to 5 atoms): 9 s each on 8 vCPUs (AMD EPYC).", "r²SCAN+rVV10 single point, with a search for lower electronic states, 3 runs (160 to 200 atoms): 727 to 2,081 s each on 32 vCPUs (AMD EPYC, Intel Xeon)."]}